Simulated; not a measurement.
{"formula": "AgMnPdO4", "space_group": "Imma", "property": "altermagnetism and spin splitting", "method": {"name": "r²SCAN+U (U = 1.7 eV on Mn)", "program": "dft", "known_error": "Its classing of a given order agreed with a second analysis for all 137 antiferromagnets in our tests, and r²SCAN overstated the largest splitting by 40% in the one metal that we set against photoemission (Yang et al., arXiv:2405.12575)."}, "notes": ["A mean splitting is over a k-mesh with points where symmetry allows no splitting, which in our tests made it typically 5% too low, and can hide most of a small one.", "The remaining notes are on the crystal's structure and ground state.", "In our tests on oxides, the gap in r²SCAN with a U missed measured ones by 0.5 eV on average, and was about as often too wide as too narrow.", "r²SCAN+U can choose the wrong magnetic order, or give one to a crystal that really has none."], "structure": {"cell": {"a": 5.892, "b": 6.247, "c": 9.224}, "sites": [["Ag", "4e", 0, 0.25, 0.6482], ["Mn", "4c", 0.25, 0.25, 0.25], ["Pd", "4a", 0, 0, 0], ["O", "8h", 0, 0.0461, 0.219], ["O", "8i", 0.2189, 0.25, 0.0096]], "relaxed_in": "r²SCAN+U (U = 1.7 eV on Mn)", "starting_structure": "a calculated one from the Alexandria database"}, "values": {"is_altermagnet": true, "largest_spin_moment_within_a_sphere_μB": 3.44, "wave_type": "d", "mean_splitting_in_the_top_1_eV_of_filled_states_eV": 0.053, "mean_splitting_in_the_bottom_1_eV_of_empty_states_eV": 0.05, "largest_splitting_in_those_filled_states_eV": 0.243, "is_clearly_below_other_sorts_of_order": true, "best_other_order_less_best_altermagnet_meV_per_magnetic_atom": 1.4}, "ground_state": {"method": "r²SCAN+U", "program": "dft", "energy_above_hull_meV_per_atom": 63, "magnetic_order": "antiferromagnetic"}, "notes_on_the_results": {"notes": ["In the calculated order, spins are opposed in all of the Mn–Mn pairs at 2.95 Å. The real crystal's pattern can be another.", "It is an altermagnet, of d-wave type. No translation or inversion takes one spin's atoms to the other's, but a twofold rotation does. So the two spins' bands are split, with a sign that changes across two surfaces through Γ. Of the orders that were searched, the best that isn't an altermagnet lies 1.4 meV per Mn higher. That compares the best order of each sort on the structure and k-points of the search's rougher runs, and so leaves out what each gains by relaxing. An order that alternates from cell to cell is no altermagnet. For each of the 4 distinct ways to double the cell, the one that is most like this order was also run, with no atom moved from this order's own relaxed structure. The lowest of those, which alternates across the (011) planes, lies 1.5 meV per Mn higher. The energy that is given for the best other order counts the lowest of the doubled cells too.", "The splittings leave out spin–orbit coupling, and are between each band and the same band of the other spin at its k-point. The largest splitting found in the top 1 eV of the filled states is 0.24 eV, between −1.06 and −0.82 eV from the valence top, at a point near k = (0.33, 0, 0.33). Bands are paired in order of energy, which understates a splitting where they cross. Here k is in the reciprocal axes of the conventional cell."]}, "run_times": {"this_property": ["r²SCAN+U single point, 5 runs (spin-polarised): from 10 s (14 atoms, 128 k-points) to 31 s (28 atoms, 64 k-points) on 16 vCPUs (AMD EPYC), summing to 1.7 min."]}}